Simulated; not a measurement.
{"formula": "La4CuAu3", "space_group": "Pmm2", "property": "orbital make-up of the electronic states", "method": {"name": "r²SCAN, with Löwdin's projections of the states", "program": "our DFT code", "known_error": "In our tests on 61 crystals, our DFT code and VASP agreed within 0.05 eV on a centre and 1 point on a share nine times in ten, but another choice of orbitals often changes a share by 10 to 60% of itself, and typically moves a centre by 0.1 eV, or by 0.3 for an early metal's d and 0.7 for a metal's p."}, "notes": ["Our DFT code projects the states on free atoms' orbitals, made orthogonal by Löwdin's method, and our own script averages over energy, so counts and shares are approximate.", "A shell's centre is the mean energy of the middle 80% of its filled states, over all its element's atoms, and its marks are the means around their 10% and 90% points. Its count includes its share of the bonds, so a formally empty shell has one too.", "Energies are from the Fermi level, and states are counted down to −12 eV, or −17 for La 5d. A shell may have gaps between its marks, so its centre is a mean and needn't be a level. Weight in a distant band can pull a mark far out, and the centre too.", "Densities of states are of both spins, and are converged to about 5%, except beside narrow peaks and in dips. Those at the Fermi level are averaged over about 0.1 eV, so beside a steep edge they take in its tail.", "The rest of the states lies in shells that aren't named, such as most elements' outer s, or in no orbital, as between the atoms. Most metals' empty p shells aren't projected on, so their neighbours' counts and shares take in part of that weight.", "The d shell of La is wide enough to take in part of the neighbours' states, so its weight in the filled states and at the Fermi level can be too high.", "The f shell of La is empty in the free atom, so its count is mixed in from other states, and its weight in the filled states and at the Fermi level depends much on the projection.", "These states are calculated without spin–orbit coupling, which would split Au 5d."], "values": {"filled_shells": {"La 5d": {"electrons_per_atom": 2.2, "centre_eV": -2.04, "lower_mark_eV": -5.4, "upper_mark_eV": -0.2}, "La 4f": {"electrons_per_atom": 0.2, "centre_eV": -2.02, "lower_mark_eV": -5.3, "upper_mark_eV": -0.2}, "Cu 3d": {"electrons_per_atom": 9.7, "centre_eV": -3.05, "lower_mark_eV": -3.4, "upper_mark_eV": -2.8}, "Au 5d": {"electrons_per_atom": 9.5, "centre_eV": -5.07, "lower_mark_eV": -5.6, "upper_mark_eV": -4.3}}, "states_at_the_fermi_level_per_eV_per_atom": 0.64, "mean_states_per_eV_per_atom_in_ranges_from_the_fermi_level": {"−1.5 to 0 eV": 0.63, "−0.3 to 0 eV": 0.85, "0 to 0.3 eV": 0.68, "0 to 1.5 eV": 1.2}, "shares_at_the_fermi_level_percent": {"La 5d": 66, "La 4f": 8, "Au 5d": 3, "Cu 3d": 1, "the rest": 23}, "states_at_the_fermi_level_per_eV_per_atom_of_its_element": {"La 5d": 0.84, "La 4f": 0.098, "Cu 3d": 0.058, "Au 5d": 0.044}}, "structure": {"cell": {"a": 3.985, "b": 4.759, "c": 11.465}, "sites": [["La", "1a", 0, 0, 0], ["La", "1b", 0, 0.5, 0.2752], ["La", "1c", 0.5, 0, 0.5076], ["La", "1d", 0.5, 0.5, 0.7728], ["Cu", "1a", 0, 0, 0.7162], ["Au", "1b", 0, 0.5, 0.5611], ["Au", "1c", 0.5, 0, 0.2261], ["Au", "1d", 0.5, 0.5, 0.0521]], "relaxed_in": "r²SCAN", "starting_structure": "a calculated one from the Alexandria database"}, "ground_state": {"method": "r²SCAN", "program": "our DFT code", "energy_above_hull_meV_per_atom": 11, "magnetic_order": "none"}, "notes_on_the_results": {"notes": ["Within 1.5 eV of the Fermi level the density of states, per eV and atom and averaged over about 0.1 eV, is highest (1.89) at +1.00 eV. Within 1.5 eV of the Fermi level it is lowest (0.17) at the lower end of that range."]}, "run_times": {"this_property": ["Our DFT code, r²SCAN single point with density of states (8 atoms, 216 k-points, 1,428-point k-mesh for the density of states): 58 s on 16 vCPUs (AMD EPYC)."]}}